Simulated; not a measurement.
{"formula": "MgSn3", "space_group": "Pm-3m", "property": "relaxed structure and formation energy", "method": {"name": "r²SCAN", "program": "dft", "known_error": "On alloys and other crystals with few anions or none in our tests, it missed measured formation enthalpies by 0.05 eV per atom and volumes by 1.5% on average. Its competing phases and elements may have used any of our builds. Put on one zero, their energies agreed within 0.13 meV per atom in nine of ten, but about one magnetic run in fifty ended in another state."}, "notes": ["A learned potential took the relaxation's first steps, and DFT finished it. No distortion of lower symmetry was looked for, except any that an order of spins or orbitals brings, so the crystal may be unstable against one.", "The values with spin–orbit coupling rest on a further run, with no atom moved. All the others leave it out.", "The hull is built from a list of measured and predicted phases of these elements, in the same method. Most of those were relaxed by a learned potential and then loosely by DFT, which in a few left the potential's cell as it was.", "The states at the Fermi level are averaged over about 0.1 eV.", "The formation energy is relative to hcp Mg and grey Sn.", "The relaxed crystal is itself among the listed phases, one from the Materials Project.", "r²SCAN puts grey tin, the reference for Sn, about 0.1 eV per atom too far below white tin, the metal (against the real difference in Mehl et al., arXiv:2010.07168). So a metal's formation energy can be about 0.1 eV too high for each Sn atom, as our fit to measured intermetallics also finds, with a wide scatter. That changes its energy above the hull only where elemental Sn is a competing phase."], "structure": {"cell": {"a": 4.672}, "sites": [["Mg", "1a", 0, 0, 0], ["Sn", "3c", 0, 0.5, 0.5]], "relaxed_in": "r²SCAN", "before_relaxation": {"source": "a calculated one from the Materials Project", "space_group": "Pm-3m", "cell": {"a": 4.67}, "sites": [["Mg", "1a", 0, 0, 0], ["Sn", "3c", 0, 0.5, 0.5]]}}, "values": {"formation_energy_eV_per_atom": 0.089, "energy_above_hull_meV_per_atom": 186, "cohesive_energy_eV_per_atom": 2.78, "band_gap_eV": 0.0, "states_at_fermi_level_per_eV_per_atom": 0.34, "unenhanced_sommerfeld_coefficient_mJ_per_K2_per_mol_of_atoms": 0.8, "density_g_per_cm3": 6.19, "volume_Å3_per_atom": 25.5, "magnetic_order": "none", "formation_energy_with_spin_orbit_eV_per_atom": 0.093, "band_gap_with_spin_orbit_eV": 0.0, "states_at_fermi_level_with_spin_orbit_per_eV_per_atom": 0.34, "dimensions_of_bonding": 3, "is_polar": false, "nearest_neighbours_Å": {"Mg–Sn": 3.3}, "neighbours": {"Mg": "12 Sn at 3.30 Å [cuboctahedron]", "Sn": "4 Mg at 3.30 Å and 8 Sn at 3.30 Å [cuboctahedron]"}, "lowest_mixture_of_other_formulas": [{"formula": "Sn", "share_of_atoms": 0.625}, {"formula": "Mg2Sn", "space_group": "Fm-3m", "share_of_atoms": 0.375, "formation_energy_eV_per_atom": -0.26, "structure_is_from": "the Materials Project"}], "energy_above_that_mixture_meV_per_atom": 186}, "notes_on_the_results": {"notes": ["Another structure of this formula, one from the Materials Project in space group Imm2, lies 1 meV per atom above the crystal, which counts as a tie, and its volume is about 3% larger.", "No moments survive from a start with parallel spins."]}, "run_times": {"relaxation_and_ground_state": ["The learned potential PET-MAD, first guess at the structure, which DFT may not use (4 atoms): 9 s on 4 vCPUs (Intel Xeon).", "r²SCAN single point, 3 runs (4 atoms): from 4 s (5×5×5 k-mesh, spin-polarised) to 7 s (500 k-points, light settings) on 4 vCPUs (Intel Xeon), summing to 16 s.", "r²SCAN relaxation, 2 runs (4 atoms): 9 s (500 k-points, 5 steps) and 22 s (2,000 k-points, 4 steps) on 4 vCPUs (Intel Xeon).", "r²SCAN single point with band energies (4 atoms, 500 k-points, bands at 85 k-points): 9 s on 4 vCPUs (Intel Xeon Platinum 8488C).", "r²SCAN single point with density of states (4 atoms, 1,372 k-points): 8 s on 4 vCPUs (Intel Xeon 6975P-C).", "r²SCAN+SOC single point with density of states (4 atoms, 1,372 k-points): 33 s on 4 vCPUs (Intel Xeon Platinum 8488C).", "Together these used 7.1 vCPU-minutes."]}}